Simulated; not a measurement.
{"formula": "Cs2SrEuSb2", "space_group": "P-4m2", "property": "magnetic ordering temperature, exchange couplings and magnons", "method": {"name": "r²SCAN+U (U = 5.4 eV on Eu) linear response, with a classical Monte Carlo", "program": "The DFT code and UppASD 6.0.2", "known_error": "It gave 0.5 to 2.9 times the measured one, and came within a quarter for none."}, "notes": ["The spins are turned slightly, with all the electrons free to relax, and the energy is mapped on E = −Σ J e·e over pairs of unit vectors, so a positive J favours parallel spins.", "The magnons are from linear spin-wave theory without anisotropy.", "The Curie–Weiss temperature is much rougher than an ordering temperature, and can have the wrong sign where couplings compete.", "A coupling's neighbours are the number of such pairs that an atom of its first site has, on average.", "With the same couplings, quantum spins S would have mean-field and Curie–Weiss temperatures (S + 1)/S times as large as these classical ones.", "The model leaves out the spins' dipolar energy, which matters where they order at a few kelvin.", "With a U the couplings and magnons may still be too strong. Classical spins order too low, which can hide that in the temperature.", "The values leave out spin–orbit coupling.", "The remaining notes are on the crystal's structure and ground state.", "r²SCAN can make the volume of a compound of divalent Eu 5% too small.", "r²SCAN puts europium's filled 4f states too high, so the real gap may be much wider than r²SCAN's.", "With spin–orbit coupling a gap in r²SCAN+rVV10 is usually too narrow, so it needn't be nearer the real one than the gap without.", "r²SCAN+rVV10 can choose the wrong magnetic order, or give one to a crystal that really has none."], "caution": "Some of these results are doubtful; see the notes after them.", "structure": {"cell": {"a": 5.616, "c": 8.792}, "sites": [["Cs", "2g", 0, 0.5, 0.3687], ["Sr", "1a", 0, 0, 0], ["Eu", "1b", 0.5, 0.5, 0], ["Sb", "2g", 0, 0.5, 0.8051]], "relaxed_in": "r²SCAN+rVV10", "starting_structure": "a calculated one from the Open Quantum Materials Database"}, "values": {"neel_temperature_K": 14, "mean_field_temperature_K": 27, "curie_weiss_temperature_K": -28, "model_keeps_the_order": true, "magnon_bandwidth_meV": 2.0, "fastest_magnon_speed_km_per_s": 1.2, "slowest_magnon_speed_km_per_s": 0.22, "mean_spins_with_what_they_induce_μB": {"Eu": 7.02}, "chief_couplings": [{"pair": "Eu–Eu", "distance_Å": 5.62, "neighbours": 4, "spins": "opposed", "J_meV": -1.78}, {"pair": "Eu–Eu", "distance_Å": 8.79, "neighbours": 2, "spins": "parallel", "J_meV": 0.02}, {"pair": "Eu–Eu", "distance_Å": 11.23, "neighbours": 4, "spins": "parallel", "J_meV": -0.08}]}, "ground_state": {"method": "r²SCAN+rVV10", "program": "dft", "energy_above_hull_meV_per_atom": 2, "magnetic_order": "antiferromagnetic"}, "notes_on_the_results": {"notes": ["Europium's couplings are weak, so they can be sensitive to the PAW data, to the U, and to the orbitals on which that acts, which here are orthogonalised pseudo-atomic ones.", "In this calculation it is an insulator.", "All of one atom's couplings add up to: Eu +7.03 meV. In such a sum each counts as positive where it favours this order. The model fades them out between 7 and 14 Å, and each sum is of the faded ones, though the chief couplings are given whole. In the model, parallel spins lie 7.1 meV per spin above this order, with the structure held.", "In the model this order is stable against every small turn, so no spiral, canting or other order lies lower.", "In one direction its order has next to no stiffness, since its layers or chains are hardly coupled or since couplings cancel, and a lone layer or chain of such spins never quite orders. So the Monte Carlo's figure is only an estimate: the temperature at which the order spreads across the finite sample that was simulated, or across one of its layers. Whether and where the real crystal orders would depend on its anisotropy and on quantum fluctuations, which are left out.", "The response is on a k-mesh of 32 points, with a smearing of 0.05 eV."]}, "run_times": {"this_property": ["r²SCAN+U single point (12 atoms, 36 k-points, spin-polarised, light settings): 34 s on 4 vCPUs (Intel Xeon).", "r²SCAN+U single point with exchange couplings (12 atoms, 32 k-points, spin-polarised): 5.3 min on 8 vCPUs (Intel Xeon).", "UppASD, classical Heisenberg Monte Carlo temperature scan with the model's ground state and spin waves (2 spins and 38 couplings per cell, supercells of some thousands of spins): 1.9 min on 2 vCPUs (AMD EPYC).", "Together these used 48 vCPU-minutes."]}}